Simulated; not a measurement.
{"formula": "ZnSnAsP", "space_group": "R3m", "property": "dielectric response", "method": {"name": "r²SCAN perturbation theory, at 0 K", "program": "dft", "known_error": "In our tests against measurements, in r²SCAN, electronic permittivities were typically 5% off (81 crystals)."}, "notes": ["The values leave out spin–orbit coupling."], "caution": "Some of these results are doubtful; see the notes after them.", "values": {"static_permittivity": null, "electronic_permittivity": null, "ionic_permittivity": null, "refractive_index": null, "principal_refractive_indices": null, "birefringence": null, "reflectance_below_the_gap": null, "electronic_polarisability_Å3_per_formula_unit": null, "static_permittivity_tensor": null, "electronic_permittivity_tensor": null, "born_charges_e": null, "infrared_active_frequencies_cm-1": null, "permittivity_that_each_adds": null, "other_optical_frequencies_cm-1": null, "highest_polar_longitudinal_frequency_cm-1": null}, "structure": {"cell": {"a": 4.062, "c": 20.121}, "sites": [["Zn", "3a", 0, 0, 0], ["Sn", "3a", 0, 0, 0.4767], ["As", "3a", 0, 0, 0.8699], ["P", "3a", 0, 0, 0.3538]], "relaxed_in": "r²SCAN", "starting_structure": "a calculated one from the Alexandria database"}, "ground_state": {"method": "r²SCAN", "program": "dft", "energy_above_hull_meV_per_atom": 39, "magnetic_order": "none"}, "notes_on_the_results": {"notes": ["The k-mesh may be coarse for the vibrations. It wasn't refined further, since a small error in their forces would change the static permittivity by under 4%.", "The numbers that follow are only as calculated, and are too unsure to count as results. In r²SCAN the least direct gap is only 0.24 eV, under our limit of 0.3 eV, below which the response to a field may not be converged.", "Electronic permittivity ε∞, with the ions held: 13.00 in the plane of a and b and 12.95 along c, with a mean of 12.98. Well below the gap and above the vibrations, the mean gives a refractive index of 3.603, and the birefringence is 0.006, with the lower index for a field along c. The least direct gap is only 0.24 eV in r²SCAN, whose gaps are usually too narrow, so the electronic permittivity and the figures that grow with it may be too large. In our tests r²SCAN's ε∞ was 7% above measurement in GaAs, but 29% in Cu₂O, whose band edge has d states.", "Born charges in e, as means over directions: Zn +1.89 (principal values +1.78, +1.78 and +2.12), Sn +2.34 (principal values +1.94, +2.54 and +2.54), As −1.95 (principal values −2.14, −2.14 and −1.56), P −2.29. For a shift and a field along c they are +2.12, +1.94, −1.56 and −2.50.", "Static permittivity, with the ions free and the cell held: 15.6 in the plane of a and b and 16.2 along c, with a mean of 15.8. Of the 2.81 that the ions add to the mean permittivity, 0.88 comes from the vibration at 215 cm⁻¹ (kinetic energy 62% As and 38% Sn), 0.73 from that at 305 cm⁻¹ (71% P and 29% Zn) and 0.64 from that at 140 cm⁻¹ (77% Zn and 14% Sn). The lowest vibration that adds 0.1 or more is at 58 cm⁻¹ (48% Zn, 21% Sn, 19% P and 12% As), and adds 0.13. The polar vibrations' mean frequency, weighted by what each adds and taken over inverse squares, is 165 cm⁻¹.", "Optical vibrations at Γ, without the longitudinal shift, in cm⁻¹: 58* (×2), 140*, 215* (×2), 227*, 305* (×2), 331*. Those marked * are infrared-active. The lowest optical vibration's kinetic energy is 48% Zn, 21% Sn, 19% P and 12% As, and the highest one's 80% P and 20% Sn. With the field that a long polar wave brings, the highest frequency in any direction is 346 cm⁻¹.", "The remaining notes are on the crystal's structure and ground state.", "In r²SCAN, a gap as narrow as this crystal's is often half the real one, or less."]}, "run_times": {"this_property": ["r²SCAN DFPT Γ-point phonons, permittivity and Born charges with their ground state (4 atoms, 500 k-points, 5,324-point k-mesh for the density and further k-points of its own for the field's response): 70 s on 16 vCPUs (AMD EPYC)."]}}